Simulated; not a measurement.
{"formula": "C3H5KO4", "space_group": "P2_1/c", "property": "band gap", "method": {"name": "HSE06, without phonons or spin–orbit coupling, but for the values that name the coupling", "program": "dft"}, "notes": ["HSE06's band edges were sought on its k-mesh, at points where the ground state's bands lie at or near their edges, and where its own levels pointed to a narrower gap. So a place that symmetry doesn't fix is usually taken from those bands, and is only rough.", "Coordinates of k are in the reciprocal axes of the conventional cell."], "caution": "The crystal's structure or ground state is in some doubt; see the notes after the results.", "values": {"band_gap_eV": 6.94, "gap_type": "indirect", "valence_top_at": "near k = (0.14, 0, 0)", "conduction_bottom_at": "near k = (0.49, 0.31, −0.04)", "least_direct_gap_eV": 6.99, "least_direct_gap_at": "near k = (0.48, 0.3, −0.01)", "band_gap_with_spin_orbit_eV": 6.94}, "structure": {"cell": {"a": 4.683, "b": 10.43, "c": 10.642, "beta": 105.01}, "sites": [["K", "4e", 0.2084, 0.0076, 0.3542], ["H", "4e", 0.0549, 0.2315, 0.7767], ["H", "4e", 0.1814, 0.04, 0.9742], ["H", "4e", 0.2641, 0.7415, 0.0785], ["H", "4e", 0.376, 0.079, 0.856], ["H", "4e", 0.3699, 0.6461, 0.4156], ["C", "4e", 0.2538, 0.1187, 0.9223], ["C", "4e", 0.2847, 0.2311, 0.6072], ["C", "4e", 0.4591, 0.2057, 0.0209], ["O", "4e", 0.0033, 0.6836, 0.6512], ["O", "4e", 0.1657, 0.1919, 0.1704], ["O", "4e", 0.2693, 0.1114, 0.6097], ["O", "4e", 0.4075, 0.6987, 0.0397]], "relaxed_in": "r²SCAN+rVV10", "starting_structure": "a measured one from the Crystallography Open Database"}, "ground_state": {"method": "r²SCAN+rVV10", "program": "dft", "energy_above_hull_meV_per_atom": 143, "band_gap_eV": 5.62, "magnetic_order": "none"}, "notes_on_the_results": {"notes": ["Spin–orbit coupling doesn't change the gap in r²SCAN on this structure, and so is taken not to change HSE06's.", "The remaining notes are on the crystal's structure and ground state.", "Its volume ends 5% smaller than in the measured structure from which it began."], "on_the_method": {"known_error": "In our tests on 19 crystals other than halides to which it gave over 6 eV, HSE06 missed the measured gap, mostly an edge of absorption, by 0.65 eV on average, and was usually too narrow."}}, "run_times": {"this_property": ["HSE06 single point with band energies (52 atoms, 12 k-points, bands at 9 k-points): 48 s on 16 vCPUs (AMD EPYC).", "r²SCAN single point, 2 runs (52 atoms): 13 s (20 k-points) and 15 s (84 k-points) on 16 vCPUs (AMD EPYC).", "r²SCAN single point with band energies, 3 runs (52 atoms, 20 k-points): from 12 s (bands at 30 k-points) to 18 s (bands at 74 k-points) on 16 vCPUs (AMD EPYC), summing to 43 s.", "r²SCAN+SOC single point with band energies (52 atoms, 20 k-points, with a search for the band edges over many further k-points): 32 s on 16 vCPUs (AMD EPYC).", "Together these used 40 vCPU-minutes.", "Of these, the runs added for a study of the band edges with spin–orbit coupling (methods run: r²SCAN, r²SCAN+SOC) used 27 vCPU-minutes.", "A calculation may also rest on runs that weren't added for it."]}}